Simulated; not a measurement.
{"formula": "BaMgNiF6", "space_group": "P-31c", "property": "relaxed structure and formation energy", "method": {"name": "r²SCAN+U (U = 2.4 eV on Ni)", "program": "dft", "known_error": "On oxides and halides with a U in our tests, it missed measured formation enthalpies by 0.03 eV per atom and volumes by 1% on average. Its competing phases and elements may have used any of our builds. Put on one zero, their energies agreed within 0.13 meV per atom in nine of ten, but about one magnetic run in fifty ended in another state."}, "notes": ["The hull is built from a list of measured and predicted phases of these elements, in the same method. Most of those were relaxed by a learned potential and then loosely by DFT, which in a few left the potential's cell as it was.", "The energies of the metals with a U, and of O₂, F₂ and Cl₂, each have a shift that is fitted to measured formation enthalpies.", "In our tests on fluorides of Cr and Co, the method favoured the metal's higher valence by about 0.2 eV per metal atom, which bears on the energy above the hull.", "The formation energy is relative to bcc Ba, hcp Mg, Ni's fitted energy and F₂'s fitted energy.", "Our list of phases has no other structure of this formula, so none was compared.", "In our tests on five chlorides and bromides, the gap in r²SCAN with a U was up to 1.5 eV too narrow. We have tested no fluoride, whose gap may be several eV too narrow.", "r²SCAN+U can choose the wrong magnetic order, or give one to a crystal that really has none."], "caution": "Some of these results are doubtful; see the notes after them.", "structure": {"cell": {"a": 5.296, "c": 11.162}, "sites": [["Ba", "2b", 0, 0, 0], ["Mg", "2c", "1/3", "2/3", 0.25], ["Ni", "2d", "2/3", "1/3", 0.25], ["F", "12i", 0.0032, 0.3791, 0.1502]], "relaxed_in": "r²SCAN+U (U = 2.4 eV on Ni)", "before_relaxation": {"source": "a calculated one from the Alexandria database", "space_group": "P-31c", "cell": {"a": 5.376, "c": 11.213}, "sites": [["Ba", "2b", 0, 0, 0], ["Mg", "2c", "1/3", "2/3", 0.25], ["Ni", "2d", "2/3", "1/3", 0.25], ["F", "12i", 0.0027, 0.3795, 0.1496]]}}, "values": {"formation_energy_eV_per_atom": -3.443, "energy_above_hull_meV_per_atom": 28, "band_gap_eV": 5.48, "gap_is_direct": true, "least_direct_gap_eV": 5.48, "density_g_per_cm3": 4.1, "volume_Å3_per_atom": 15.06, "magnetic_order": "ferromagnetic", "kind_of_order_is_decided_in_this_method": false, "net_moment_μB_per_formula_unit": 2.0, "dimensions_of_bonding": 3, "is_polar": false, "nearest_neighbours_Å": {"Mg–F": 1.99, "Ni–F": 2.01, "Ba–F": 2.61}, "neighbours": {"Ba": "6 F at 2.61 Å [BaF₆ octahedron, angles 83 to 97°]", "Mg": "6 F at 1.99 Å [MgF₆ octahedron, angles 81 to 97°]", "Ni": "6 F at 2.01 Å [NiF₆ octahedron, angles 80 to 97°]", "F": "1 Mg at 1.99 Å, 1 Ni at 2.01 Å and 1 Ba at 2.61 Å"}, "shortest_distances_of_other_pairs_Å": {"Mg–Ni": 3.06}, "lowest_mixture_of_other_formulas": [{"formula": "Ba2Ni3F10", "space_group": "C2/m", "share_of_atoms": 0.556, "formation_energy_eV_per_atom": -3.089, "structure_is_from": "the Materials Project"}, {"formula": "Ba2Mg7F18", "space_group": "P-1", "share_of_atoms": 0.375, "formation_energy_eV_per_atom": -3.936, "structure_is_by_analogy": true}, {"formula": "Ba2Mg3F10", "space_group": "C2/m", "share_of_atoms": 0.069, "formation_energy_eV_per_atom": -4.002, "structure_is_from": "the Materials Project"}], "energy_above_that_mixture_meV_per_atom": 28}, "notes_on_the_results": {"notes": ["A learned potential took the relaxation's first steps, and DFT finished it. Its relaxation looked for no distortion of lower symmetry, except any that an order of spins or orbitals brings. A separate calculation of its harmonic phonons, in the same method, gave an imaginary mode. That may mean that the crystal would distort at 0 K, but in a metal or a magnet it can also be only an error of that calculation. These values are for the structure as given.", "The lowest orders that were compared lie within 1 meV per magnetic atom of each other, so in this method the crystal would order only below about 10 K, if at all, unless other pairs of spins couple more strongly.", "Through its 6 F, Ba shares corners with 6 Mg and 6 Ni. Through its 6 F, Mg shares edges with 3 Ni, and corners with 6 Ba. Through its 6 F, Ni shares edges with 3 Mg, and corners with 6 Ba.", "The magnetic order is undecided, since the lowest states are too close to rank with confidence.", "Occupations of the d shells' natural orbitals, out of 1 for each spin, with U = 2.4 eV on Ni: Ni, majority 1.00 × 5 and minority 1.00 × 3, 0.10 × 2.", "The band gap is direct, at M. Both edges of the gap belong to the minority spin. The conduction bands are as low at a point near k = (0.25, 0.25, 0.33), to within 0.01 eV. Here k is in the reciprocal axes of the conventional cell."]}, "run_times": {"relaxation_and_ground_state": ["The learned potential PET-OMat, first guess at the structure, which DFT may not use (18 atoms): 9 s on 4 vCPUs (AMD EPYC).", "r²SCAN+U single point, 6 runs (18 atoms): from 7 s (48 k-points, light settings) to 16 s (48 k-points, spin-polarised, light settings) on 4 vCPUs (AMD EPYC), summing to 74 s.", "r²SCAN+U single point, 6 runs (spin-polarised): from 8 s (36 atoms, 25 k-points, light settings) to 20 s (18 atoms, 196 k-points) on 16 vCPUs (AMD EPYC), summing to 91 s.", "r²SCAN+U relaxation (18 atoms, 48 k-points, spin-polarised, 5 steps): 13 s on 16 vCPUs (AMD EPYC).", "r²SCAN+U single point with band energies, 2 runs (18 atoms, 196 k-points, spin-polarised): 15 s (bands at 31 k-points) and 29 s (bands at 37 k-points) on 16 vCPUs (AMD EPYC).", "Together these used 45 vCPU-minutes."]}}